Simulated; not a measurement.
{"material": "amorphous In₅₈Ga₂₆Zn₁₁Zr₅ oxide", "family": "amorphous oxide semiconductors", "design": {"base": "In", "second": "Ga", "second_percent": 26, "third": "Zn", "third_percent": 11, "fourth": "Zr", "fourth_percent": 5}, "nominal_atomic_percent": {"Ga": 10.53, "In": 23.48, "O": 59.51, "Zn": 4.45, "Zr": 2.02}, "method": "One cell of this glass, which learned potentials quenched from the melt and DFT then relaxed. One cell's values scatter about the glass's. Springs kept the hot anions from pairing. So fast a quench leaves more disorder than a real glass has, and the composition may really crystallise or unmix. VASP then calculated the cells in r²SCAN+rVV10 at one k-point, without spin. A cell counts as relaxed if no force is over 0.15 eV/Å. A learned potential proposes how the ions follow a strain or a field, and directions in which it slides are pinned. That can leave one cell's modulus a fifth too high. The moduli are Voigt's averages, an upper bound. Neighbours are counted within 1.32 times the cation's usual distance to its three nearest anions, and their means are over the cations. The mean bond length averages each kind of bond's median. The formation energy is from the elements' crystals and molecules, whose runs had their own cutoff and k-meshes, with no correction. The electrons' responses are plain r²SCAN's. ε∞ is from our DFT code, by perturbation theory on a 3×3×3 mesh, with the cells as VASP had relaxed them. The ions' part of κ is VASP's, with Born charges from a finite field at one k-point. The spectrum is VASP's, of independent electrons on a 3×3×3 mesh, with the empty bands raised by HSE06's shift. Tauc's line is fitted where α is 30,000 to 200,000 per cm, and no gap is given where it ends well below the cells' lowest transitions. The index is at 633 nm, from our DFT code's ε∞, with that spectrum's dispersion.", "check_against_measurements": {"summary": "Against measurements on dense films and bulk glasses of oxides and oxynitrides, this method's mean error, and its root-mean-square error in a change, were: density 1% low and 5% (45 cases); Young's modulus 18% low and 21% (29 cases); index 1% high and 3% (34 cases); dielectric constant κ 3% low and 37% (76 cases); Tauc gap 13% low and 23% (31 cases, and 1 with no value). Over amorphous materials of all sorts, they were 1% high and 2% for 50 bond lengths, and 1% high and 13% for 53 coordination numbers. No formation energy or thermal conductivity was compared. Those cases had ε∞ from VASP's finite field at one k-point, so the index and κ with our DFT code's ε∞ haven't been compared with measurements.", "properties": {"density": {"bar": "met", "least_change_taken_as_resolved": "12%"}, "Young's modulus": {"bar": "missed, with an error in a change of 21% (23% among films), against a bar of 11% and 64% for predicting no change", "least_change_taken_as_resolved": "26%"}, "refractive index": {"bar": "missed, with an error in a change of 4.1% among films, against a bar of 3.5% and 19% for predicting no change", "least_change_taken_as_resolved": "7%"}, "dielectric constant κ": {"bar": "missed, with an error in a change of 37% (45% among films), against a bar of 15% and 90% for predicting no change", "least_change_taken_as_resolved": "57%"}, "mean bond length": {"bar": "missed, with an error in a change of 2.7% among films, against a bar of 2% and 22% for predicting no change", "least_change_taken_as_resolved": "4%"}, "mean coordination number": {"bar": "missed, with an error in a change of 13% (15% among films), against a bar of 10% and 69% for predicting no change", "least_change_taken_as_resolved": "17%"}}}, "atoms_in_the_cell": {"Ga": 10, "In": 24, "O": 60, "Zn": 5, "Zr": 2}, "density_g_per_cm3": 6.386, "youngs_modulus_gpa": 115.209, "mean_coordination": 5.366, "mean_bond_length_angstrom": 2.088, "formation_energy_ev_per_atom": -1.932, "static_dielectric_constant": 16.989, "refractive_index": 2.132, "bulk_modulus_gpa": 125.187, "shear_modulus_gpa": 42.777, "electronic_dielectric_constant": 4.317, "hse06_gap_between_levels_at_gamma_ev": 2.543, "failures": [], "structure_from_the_learned_potential": {"cubic_cell_side_angstrom": 10.879, "positions_angstrom": {"Ga": [[9.373, 6.141, 2.818], [8.442, 10.754, 6.204], [2.176, 6.149, 10.372], [4.109, 4.129, 8.085], [6.832, 9.944, 0.79], [2.847, 1.006, 9.482], [7.39, 4.135, 8.163], [2.814, 3.51, 0.542], [5.683, 6.2, 10.369], [8.797, 7.747, 0.219]], "In": [[8.313, 0.608, 9.212], [1.89, 6.453, 2.631], [6.23, 4.249, 2.348], [0.789, 9.251, 8.974], [0.418, 1.643, 6.741], [8.233, 3.148, 4.84], [4.319, 6.005, 5.094], [5.653, 8.982, 5.858], [0.309, 1.384, 0.752], [8.223, 1.81, 1.459], [5.599, 1.447, 7.178], [6.229, 0.54, 3.967], [10.321, 6.248, 8.369], [7.478, 8.344, 8.49], [10.831, 8.089, 5.582], [3.56, 1.075, 2.017], [0.808, 9.291, 1.643], [3.504, 9.083, 0.095], [9.4, 4.269, 0.047], [0.621, 3.466, 3.387], [3.046, 9.106, 4.068], [7.922, 6.338, 5.475], [5.774, 2.564, 10.321], [5.642, 7.68, 2.625]], "O": [[5.627, 5.952, 1.324], [7.59, 10.834, 2.344], [1.672, 0.715, 5.276], [7.304, 10.303, 7.695], [8.985, 6.037, 1.05], [1.669, 0.597, 8.155], [4.607, 3.189, 6.563], [4.403, 1.474, 3.811], [3.059, 9.409, 8.964], [1.851, 2.345, 2.041], [8.727, 7.473, 7.035], [7.617, 4.458, 6.376], [5.306, 8.986, 0.953], [3.446, 5.622, 7.009], [2.353, 5.148, 1.104], [0.34, 5.128, 10.077], [5.13, 4.449, 4.054], [0.166, 5.482, 3.156], [7.289, 1.4, 5.706], [1.637, 7.061, 8.826], [2.291, 4.279, 4.491], [5.07, 9.549, 3.789], [3.697, 7.102, 3.342], [4.061, 6.983, 9.908], [1.286, 8.985, 6.953], [1.743, 2.33, 10.352], [7.059, 2.312, 8.515], [9.206, 7.481, 4.157], [9.902, 8.363, 1.683], [3.59, 8.081, 5.851], [8.143, 5.012, 3.702], [9.976, 7.968, 9.531], [7.144, 2.439, 3.165], [7.523, 8.307, 2.043], [6.121, 7.115, 4.793], [1.126, 8.259, 3.751], [10.247, 2.407, 4.783], [9.622, 0.647, 7.464], [6.783, 0.819, 0.017], [5.536, 7.925, 7.692], [5.757, 4.658, 9.069], [3.711, 0.332, 0.07], [1.997, 7.714, 0.781], [0.969, 3.51, 7.269], [8.092, 9.512, 10.377], [0.834, 10.394, 10.726], [10.041, 3.03, 1.773], [10.393, 0.064, 2.433], [4.495, 2.943, 1.087], [9.882, 10.023, 5.052], [8.908, 4.713, 8.929], [3.02, 4.454, 9.586], [4.549, 10.72, 6.451], [7.415, 9.773, 4.904], [4.291, 2.071, 8.884], [2.611, 10.109, 2.296], [0.121, 6.168, 6.383], [7.321, 3.575, 0.58], [9.445, 1.774, 10.508], [7.295, 7.007, 10.041]], "Zn": [[3.888, 3.086, 4.715], [1.177, 3.716, 9.081], [2.619, 10.54, 6.676], [1.561, 4.952, 6.151], [0.203, 0.491, 4.152]], "Zr": [[8.873, 9.376, 3.193], [3.427, 7.696, 7.898]]}}, "structure_relaxed_by_dft": {"cubic_cell_side_angstrom": 10.857, "positions_angstrom": {"Ga": [[9.344, 6.141, 2.807], [8.427, 10.73, 6.195], [2.166, 6.134, 10.358], [4.093, 4.117, 8.071], [6.814, 9.924, 0.785], [2.848, 0.975, 9.454], [7.376, 4.126, 8.149], [2.815, 3.5, 0.551], [5.663, 6.189, 10.344], [8.78, 7.729, 0.217]], "In": [[8.3, 0.606, 9.198], [1.884, 6.434, 2.645], [6.217, 4.238, 2.342], [0.771, 9.253, 8.939], [0.409, 1.649, 6.721], [8.203, 3.145, 4.824], [4.309, 5.985, 5.08], [5.647, 8.963, 5.844], [0.315, 1.381, 0.753], [8.213, 1.802, 1.465], [5.59, 1.442, 7.164], [6.21, 0.542, 3.962], [10.306, 6.237, 8.355], [7.46, 8.331, 8.473], [10.805, 8.075, 5.575], [3.561, 1.072, 2.019], [0.805, 9.269, 1.642], [3.49, 9.065, 0.097], [9.385, 4.25, 0.044], [0.619, 3.467, 3.382], [3.038, 9.097, 4.063], [7.902, 6.328, 5.468], [5.761, 2.56, 10.304], [5.628, 7.658, 2.618]], "O": [[5.602, 5.934, 1.319], [7.569, 10.805, 2.34], [1.678, 0.739, 5.249], [7.266, 10.291, 7.68], [8.969, 6.015, 1.034], [1.647, 0.594, 8.126], [4.598, 3.184, 6.542], [4.381, 1.462, 3.821], [3.054, 9.419, 8.946], [1.849, 2.331, 2.054], [8.716, 7.474, 7.019], [7.596, 4.453, 6.361], [5.305, 8.931, 0.92], [3.439, 5.621, 7.004], [2.334, 5.131, 1.129], [0.345, 5.114, 10.068], [5.132, 4.435, 4.052], [0.153, 5.473, 3.161], [7.278, 1.402, 5.696], [1.622, 7.057, 8.804], [2.294, 4.309, 4.464], [5.06, 9.538, 3.76], [3.69, 7.097, 3.336], [4.035, 6.975, 9.885], [1.31, 8.959, 6.927], [1.749, 2.306, 10.338], [7.054, 2.302, 8.5], [9.183, 7.47, 4.161], [9.886, 8.332, 1.684], [3.589, 8.071, 5.838], [8.106, 5.002, 3.686], [9.952, 7.963, 9.5], [7.116, 2.424, 3.16], [7.514, 8.274, 2.041], [6.106, 7.102, 4.785], [1.119, 8.242, 3.748], [10.225, 2.406, 4.788], [9.611, 0.634, 7.466], [6.771, 0.82, 0.013], [5.523, 7.902, 7.681], [5.743, 4.648, 9.056], [3.732, 0.329, 0.078], [1.983, 7.696, 0.78], [1.046, 3.487, 7.257], [8.084, 9.5, 10.347], [0.838, 10.37, 10.706], [10.026, 3.02, 1.783], [10.355, 0.064, 2.417], [4.503, 2.938, 1.105], [9.872, 10.013, 5.046], [8.906, 4.7, 8.902], [3.018, 4.443, 9.588], [4.541, 10.696, 6.434], [7.402, 9.75, 4.89], [4.282, 2.064, 8.861], [2.605, 10.089, 2.285], [0.113, 6.149, 6.366], [7.316, 3.568, 0.578], [9.439, 1.78, 10.479], [7.281, 6.988, 10.014]], "Zn": [[3.864, 3.08, 4.705], [1.177, 3.693, 9.077], [2.613, 10.536, 6.646], [1.574, 4.96, 6.146], [0.205, 0.499, 4.129]], "Zr": [[8.856, 9.359, 3.189], [3.401, 7.689, 7.878]]}}, "run_times": ["r²SCAN response to a field in our DFT code, 4 runs (99 to 101 atoms): 27 to 36 s each on one H100."]}